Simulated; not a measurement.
{"series": "Responses to fields and strains: Hf0.5Zr0.5O2 with 2 X on cation sites and 2 N on anion sites, in a cell of 32 formula units, stress-free", "what_changes": "the element X", "about": "These values are gathered from the members' own records, and the series may have further members that aren't given here. A pair of members is compared in the methods that have both. The methods disagree on it if two put it in opposite orders, each by more than any stated margin, and it's otherwise too close to tell if one is within that margin. Signs are counted likewise. A percentage is null where the mean size is within the margin. Agreement between methods doesn't show that they're right.", "quantities": [{"quantity": "the polar phase's mean static permittivity", "methods_and_checks": ["DFT, for one domain at 0 K, from structures that the learned potential PET-MAD proposed. Each functional has its own relaxations. Against measurements, the static permittivity of stress-free cells in r²SCAN+rVV10 had errors of −31 to +145% (8 values) in HfO2 and its alloys and −11 to +27% (6 values) in ZrO2 and its alloys."], "members": [{"member": "Nb", "r²SCAN+rVV10": 24.2, "r²SCAN": 25.1, "PBEsol": 25.6, "LDA": 24.0, "HSE06": 24.2}, {"member": "Ta", "r²SCAN+rVV10": 23.6, "r²SCAN": 24.4, "PBEsol": 24.9, "LDA": 23.4, "HSE06": 23.4}, {"member": "V", "r²SCAN+rVV10": 24.8, "r²SCAN": 25.7, "PBEsol": 26.4, "LDA": 27.5, "HSE06": 24.4}], "agreement": {"margin": 0.2, "all methods": {"on_each_member's_sign": {"agree": 3, "disagree": 0}, "on_each_pair's_order": {"agree": 2, "disagree": 0, "too_close_to_tell": 1}}, "r²SCAN against r²SCAN+rVV10": {"on_each_member's_sign": {"agree": 3, "disagree": 0}, "on_each_pair's_order": {"agree": 3, "disagree": 0}, "mean_difference": 0.867, "mean_absolute_difference_as_percent_of_the_mean_size": 3.6, "mean_absolute_difference_in_changes_between_members_as_percent_of_their_mean_size": 8.3}, "PBEsol against r²SCAN+rVV10": {"on_each_member's_sign": {"agree": 3, "disagree": 0}, "on_each_pair's_order": {"agree": 3, "disagree": 0}, "mean_difference": 1.43, "mean_absolute_difference_as_percent_of_the_mean_size": 5.9, "mean_absolute_difference_in_changes_between_members_as_percent_of_their_mean_size": 25.0}, "LDA against r²SCAN+rVV10": {"on_each_member's_sign": {"agree": 3, "disagree": 0}, "on_each_pair's_order": {"agree": 3, "disagree": 0}, "mean_difference": 0.767, "mean_absolute_difference_as_percent_of_the_mean_size": 4.3, "mean_absolute_difference_in_changes_between_members_as_percent_of_their_mean_size": 241.7}, "HSE06 against r²SCAN+rVV10": {"on_each_member's_sign": {"agree": 3, "disagree": 0}, "on_each_pair's_order": {"agree": 2, "disagree": 0, "too_close_to_tell": 1}, "mean_difference": -0.2, "mean_absolute_difference_as_percent_of_the_mean_size": 0.8, "mean_absolute_difference_in_changes_between_members_as_percent_of_their_mean_size": 33.3}}}, {"quantity": "the polar phase's e33, in C/m²", "methods_and_checks": ["DFT, for one domain at 0 K, from structures that the learned potential PET-MAD proposed. Each functional has its own relaxations. Signs are for an axis along the polarisation, as counted from the fluorite structure. This quantity wasn't checked against measurements in HfO2 or ZrO2."], "members": [{"member": "Nb", "r²SCAN+rVV10": -1.53, "r²SCAN": -1.42, "PBEsol": -1.43, "LDA": -1.57, "HSE06": -1.43}, {"member": "Ta", "r²SCAN+rVV10": -1.42, "r²SCAN": -1.31, "PBEsol": -1.33, "LDA": -1.48, "HSE06": -1.3}, {"member": "V", "r²SCAN+rVV10": -1.69, "r²SCAN": -1.56, "PBEsol": -1.66, "LDA": -3.21, "HSE06": -1.48}], "agreement": {"margin": 0.015, "all methods": {"on_each_member's_sign": {"agree": 3, "disagree": 0}, "on_each_pair's_order": {"agree": 3, "disagree": 0}}, "r²SCAN against r²SCAN+rVV10": {"on_each_member's_sign": {"agree": 3, "disagree": 0}, "on_each_pair's_order": {"agree": 3, "disagree": 0}, "mean_difference": 0.117, "mean_absolute_difference_as_percent_of_the_mean_size": 7.5, "mean_absolute_difference_in_changes_between_members_as_percent_of_their_mean_size": 7.4}, "PBEsol against r²SCAN+rVV10": {"on_each_member's_sign": {"agree": 3, "disagree": 0}, "on_each_pair's_order": {"agree": 3, "disagree": 0}, "mean_difference": 0.0733, "mean_absolute_difference_as_percent_of_the_mean_size": 4.7, "mean_absolute_difference_in_changes_between_members_as_percent_of_their_mean_size": 25.9}, "LDA against r²SCAN+rVV10": {"on_each_member's_sign": {"agree": 3, "disagree": 0}, "on_each_pair's_order": {"agree": 3, "disagree": 0}, "mean_difference": -0.54, "mean_absolute_difference_as_percent_of_the_mean_size": 34.9, "mean_absolute_difference_in_changes_between_members_as_percent_of_their_mean_size": 548.1}, "HSE06 against r²SCAN+rVV10": {"on_each_member's_sign": {"agree": 3, "disagree": 0}, "on_each_pair's_order": {"agree": 3, "disagree": 0}, "mean_difference": 0.143, "mean_absolute_difference_as_percent_of_the_mean_size": 9.3, "mean_absolute_difference_in_changes_between_members_as_percent_of_their_mean_size": 40.7}}}, {"quantity": "the polar phase's d33 with its plane clamped, in pm/V", "methods_and_checks": ["DFT, for one domain at 0 K, from structures that the learned potential PET-MAD proposed. Each functional has its own relaxations. Signs are for an axis along the polarisation, as counted from the fluorite structure. This quantity wasn't checked against measurements in HfO2 or ZrO2."], "members": [{"member": "Nb", "r²SCAN+rVV10": -3.85, "r²SCAN": -3.57, "PBEsol": -3.75, "LDA": -3.97, "HSE06": -3.5}, {"member": "Ta", "r²SCAN+rVV10": -3.54, "r²SCAN": -3.25, "PBEsol": -3.45, "LDA": -3.71, "HSE06": -3.14}, {"member": "V", "r²SCAN+rVV10": -4.51, "r²SCAN": -4.11, "PBEsol": -4.64, "LDA": -10.46, "HSE06": -3.82}], "agreement": {"margin": 0.05, "all methods": {"on_each_member's_sign": {"agree": 3, "disagree": 0}, "on_each_pair's_order": {"agree": 3, "disagree": 0}}, "r²SCAN against r²SCAN+rVV10": {"on_each_member's_sign": {"agree": 3, "disagree": 0}, "on_each_pair's_order": {"agree": 3, "disagree": 0}, "mean_difference": 0.323, "mean_absolute_difference_as_percent_of_the_mean_size": 8.2, "mean_absolute_difference_in_changes_between_members_as_percent_of_their_mean_size": 12.4}, "PBEsol against r²SCAN+rVV10": {"on_each_member's_sign": {"agree": 3, "disagree": 0}, "on_each_pair's_order": {"agree": 3, "disagree": 0}, "mean_difference": 0.02, "mean_absolute_difference_as_percent_of_the_mean_size": 2.7, "mean_absolute_difference_in_changes_between_members_as_percent_of_their_mean_size": 23.7}, "LDA against r²SCAN+rVV10": {"on_each_member's_sign": {"agree": 3, "disagree": 0}, "on_each_pair's_order": {"agree": 3, "disagree": 0}, "mean_difference": -2.08, "mean_absolute_difference_as_percent_of_the_mean_size": 52.4, "mean_absolute_difference_in_changes_between_members_as_percent_of_their_mean_size": 601.0}, "HSE06 against r²SCAN+rVV10": {"on_each_member's_sign": {"agree": 3, "disagree": 0}, "on_each_pair's_order": {"agree": 3, "disagree": 0}, "mean_difference": 0.48, "mean_absolute_difference_as_percent_of_the_mean_size": 12.1, "mean_absolute_difference_in_changes_between_members_as_percent_of_their_mean_size": 35.1}}}, {"quantity": "the tetragonal phase's mean static permittivity", "methods_and_checks": ["DFT, for one domain at 0 K, from structures that the learned potential PET-MAD proposed. Each functional has its own relaxations. Against measurements, the static permittivity of stress-free cells in r²SCAN+rVV10 had errors of −31 to +145% (8 values) in HfO2 and its alloys and −11 to +27% (6 values) in ZrO2 and its alloys."], "members": [{"member": "Nb", "note": "In r²SCAN the tetragonal cell has distorted with the cell's own period, and only 43% of the Hf and Zr that could have eight bonds keep them. That can halve its permittivity. The other methods are in a less distorted form.", "r²SCAN+rVV10": 59.2, "r²SCAN": 40.5, "PBEsol": 65.0, "LDA": 47.6, "HSE06": 55.9}, {"member": "Ta", "note": "In r²SCAN and HSE06 the tetragonal cell has distorted with the cell's own period, and only 43 to 47% of the Hf and Zr that could have eight bonds keep them. That can halve its permittivity. The other methods are in a less distorted form. In r²SCAN+rVV10 the tetragonal cell would deform if it were wholly free, so its permittivity is only that of a held cell. The other methods weren't tested for that.", "PBEsol": 61.2, "LDA": 54.2, "HSE06": 35.4}, {"member": "V", "note": "In r²SCAN, PBEsol and HSE06 the tetragonal cell has distorted with the cell's own period, and only 63 to 70% of the Hf and Zr that could have eight bonds keep them. That can halve its permittivity. In r²SCAN+rVV10 the tetragonal cell would deform if it were wholly free, so its permittivity is only that of a held cell. The other methods weren't tested for that. The tetragonal phase's atoms moved further after its cell was relaxed, which leaves a stress of 0.7 GPa in r²SCAN.", "PBEsol": 60.2, "LDA": 51.8, "HSE06": 47.7}]}, {"quantity": "the monoclinic phase's mean static permittivity", "methods_and_checks": ["DFT, for one domain at 0 K, from structures that the learned potential PET-MAD proposed. Each functional has its own relaxations. Against measurements, the static permittivity of stress-free cells in r²SCAN+rVV10 had errors of −31 to +145% (8 values) in HfO2 and its alloys and −11 to +27% (6 values) in ZrO2 and its alloys."], "members": [{"member": "Nb", "r²SCAN+rVV10": 19.2, "r²SCAN": 19.6, "PBEsol": 20.1, "LDA": 19.2, "HSE06": 18.8}, {"member": "Ta", "r²SCAN+rVV10": 19.0, "r²SCAN": 19.3, "PBEsol": 19.9, "LDA": 18.9, "HSE06": 18.6}, {"member": "V", "r²SCAN+rVV10": 19.4, "r²SCAN": 19.8, "PBEsol": 20.4, "LDA": 19.4, "HSE06": 19.0}], "agreement": {"margin": 0.2, "all methods": {"on_each_member's_sign": {"agree": 3, "disagree": 0}, "on_each_pair's_order": {"agree": 1, "disagree": 0, "too_close_to_tell": 2}}, "r²SCAN against r²SCAN+rVV10": {"on_each_member's_sign": {"agree": 3, "disagree": 0}, "on_each_pair's_order": {"agree": 1, "disagree": 0, "too_close_to_tell": 2}, "mean_difference": 0.367, "mean_absolute_difference_as_percent_of_the_mean_size": 1.9, "mean_absolute_difference_in_changes_between_members_as_percent_of_their_mean_size": 25.0}, "PBEsol against r²SCAN+rVV10": {"on_each_member's_sign": {"agree": 3, "disagree": 0}, "on_each_pair's_order": {"agree": 1, "disagree": 0, "too_close_to_tell": 2}, "mean_difference": 0.933, "mean_absolute_difference_as_percent_of_the_mean_size": 4.9, "mean_absolute_difference_in_changes_between_members_as_percent_of_their_mean_size": 25.0}, "LDA against r²SCAN+rVV10": {"on_each_member's_sign": {"agree": 3, "disagree": 0}, "on_each_pair's_order": {"agree": 1, "disagree": 0, "too_close_to_tell": 2}, "mean_difference": -0.0333, "mean_absolute_difference_as_percent_of_the_mean_size": 0.2, "mean_absolute_difference_in_changes_between_members_as_percent_of_their_mean_size": 25.0}, "HSE06 against r²SCAN+rVV10": {"on_each_member's_sign": {"agree": 3, "disagree": 0}, "on_each_pair's_order": {"agree": 1, "disagree": 0, "too_close_to_tell": 2}, "mean_difference": -0.4, "mean_absolute_difference_as_percent_of_the_mean_size": 2.1, "mean_absolute_difference_in_changes_between_members_as_percent_of_their_mean_size": 0.0}}}]}